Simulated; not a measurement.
{"formula": "K2AuH", "space_group": "Cmcm", "property": "orbital make-up of the electronic states", "method": {"name": "r²SCAN+rVV10, with Löwdin's projections of the states", "program": "our DFT code", "known_error": "In our tests on 61 crystals, our DFT code and VASP agreed within 0.05 eV on a centre and 1 point on a share nine times in ten, but another choice of orbitals often changes a share by 10 to 60% of itself, and typically moves a centre by 0.1 eV, or by 0.3 for an early metal's d and 0.7 for a metal's p."}, "notes": ["Our DFT code projects the states on free atoms' orbitals, made orthogonal by Löwdin's method, and our own script averages over energy, so counts and shares are approximate.", "A shell's centre is the mean energy of the middle 80% of its filled states, over all its element's atoms, and its marks are the means around their 10% and 90% points. Its count includes its share of the bonds, so a formally empty shell has one too.", "Energies are from the valence-band top, and states are counted down to −12 eV, or −17 for K 3p. A shell may have gaps between its marks, so its centre is a mean and needn't be a level. Weight in a distant band can pull a mark far out, and the centre too.", "The shares of the highest filled and the lowest empty state are means over any states that are degenerate with them. Those within 0.3 eV can differ, since a flatter band nearby can outweigh that state.", "These states are calculated without spin–orbit coupling, which would split Au 5d."], "caution": "Some of these results are doubtful; see the notes after them.", "structure": {"cell": {"a": 4.325, "b": 23.187, "c": 4.471}, "sites": [["K", "4c", 0, 0.0763, 0.25], ["K", "4c", 0, 0.3094, 0.25], ["Au", "4c", 0, 0.4618, 0.25], ["H", "4c", 0, 0.1931, 0.25]], "relaxed_in": "r²SCAN+rVV10", "starting_structure": "a calculated one from the Alexandria database"}, "values": {"filled_shells": {"K 3p": {"electrons_per_atom": 6.0, "centre_eV": -14.31, "lower_mark_eV": -14.6, "upper_mark_eV": -14.0}, "Au 5d": {"electrons_per_atom": 9.9, "centre_eV": -3.08, "lower_mark_eV": -4.0, "upper_mark_eV": -2.2}, "H 1s": {"electrons_per_atom": 1.6, "centre_eV": -1.75, "lower_mark_eV": -2.3, "upper_mark_eV": -1.5}}, "shares_within_0.3_eV_of_the_valence_band_top_percent": {"Au 5d": 3, "H 1s": 3, "the rest": 94}, "shares_within_0.3_eV_of_the_conduction_band_bottom_percent": {"H 1s": 6, "Au 5d": 1, "the rest": 93}, "shares_of_the_highest_filled_state_percent": {"H 1s": 2, "Au 5d": 1, "the rest": 97}, "shares_of_the_lowest_empty_state_percent": {"H 1s": 6, "the rest": 94}}, "ground_state": {"method": "r²SCAN+rVV10", "program": "our DFT code", "energy_above_hull_meV_per_atom": 41, "magnetic_order": "none"}, "notes_on_the_results": {"notes": ["The highest energy at which K 3p holds most of the states is −13.97 eV, and the next band begins 9.10 eV above that.", "The rest of the states lies in shells that aren't named, such as most elements' outer s, or in no orbital, as between the atoms. At the valence-band top and conduction-band bottom it is so large that the named shells are a poor description. Most metals' empty p shells aren't projected on, so their neighbours' counts and shares take in part of that weight.", "The remaining notes are on the crystal's structure and ground state.", "At its size, the gap in r²SCAN+rVV10 is typically 20 to 40% too narrow, by our tests, and can be under half the real one."]}, "run_times": {"this_property": ["Our DFT code, r²SCAN+rVV10 single point with density of states (8 atoms, 7×7×7 k-mesh, 13×13×13 k-mesh for the density of states): 43 s on 16 vCPUs (Intel Xeon)."]}}